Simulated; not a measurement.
{"property": "XPS core-level shifts at a defect", "host": "α-Al₂O₃", "formula": "Al2O3", "space_group": "R-3c", "defect": "C on a site of Al next to C on a site of O", "symbol": "C_Al–C_O(-3)", "charge": -3, "series": ["Core-level shifts of C in α-Al₂O₃", "Core-level shifts of the host's atoms around a guest on a site of Al next to C on a site of O in α-Al₂O₃"], "method": "Every value is calculated by DFT, and not measured, in the plane-wave PAW program VASP 6.6.1. The cell has 190 sites, on a lattice from r²SCAN in our DFT code, with one mean-value k-point, a cutoff of 410 eV and the PAW files Al_GW, C and O. The start is the lowest state of this charge in an earlier search of many sites, shapes and spins, in r²SCAN and HSE06. Its relaxation is in the meta-GGA r²SCAN, as a closed shell. That state's bonds, charges and core levels are used to choose at most three atoms, within 5.5 Å of the defect. On that structure, r²SCAN, the screened hybrid HSE06 and the GGA PBEsol give each one's binding energy as the difference of two total energies (ΔSCF), without and with a whole core hole. Its electron leaves the cell, the valence electrons relax, and the atoms and the other core electrons are held. The hole has no spin, and there is no spin–orbit coupling. Such an energy holds a constant of the PAW file, so only its shift is given, from a reference in the same supercell. Our own code aligns each cell with the perfect one by its far atoms' core levels, and takes out the potential of a charged defect's images, as Kumagai and Oba's point charges (Phys. Rev. B 89, 195205) in the crystal's calculated static permittivity. Bader charges are from critic2, with the smooth valence density summed in the whole density's basins, so they can differ from all-electron ones. None is given for two C atoms that are under 1.3 Å apart, as the division of so short a bond is unreliable. The warm-ups start from neutral atoms' density, which in a charged cell draws a harmless warning from VASP's mixer (BRMIX).", "definitions": "A positive shift is to a higher binding energy. It's that between two peaks of one sample, with one Fermi level, in the limit of few defects. A defect that moves the Fermi level also moves all the peaks together, which isn't counted. A charged defect's own potential is counted, with no screening by free carriers or by a nearby defect of the other sign. The initial-state part is from the Kohn–Sham core level in the ground state, and the screening part is the rest, which is negative where the electrons screen the hole better than at the reference. The final state is the one that an SCF with a closed shell reached, and there are no satellites, widths or intensities. Few atoms lie beside a dilute defect, so a shift doesn't show that its peak could be seen. A small v is a vacancy.", "lab_check": "This method missed its lab check, whose mark was a mean miss of 25%. On 36 shifts of a host's atom with one or two known bonds changed, r²SCAN's mean miss was 0.63 eV, or 56% of the measured shifts' mean size (59% in HSE06 and 52% in PBEsol). Of the 34 that were measured at 0.3 eV or more, it gave 33 the right sign and 1 almost no shift, but it gave the smaller shift of Si–H in silicon the wrong sign. All are lines of O, C, Si, Ge or As, so no metal's line was checked, and none was measured at a lone defect in a bulk crystal. They are of the same bond at a surface, at an interface or in a film, where its strain, screening and charge differ. Our shift was too large in 13 of the 14 where our defect was charged (mostly O–H), and too small in 15 of the 22 where it was neutral. On 6 shifts between two forms of a guest, mostly in heavily doped or implanted samples, r²SCAN's mean miss was 2.55 eV (89%), with every sign right. Most of that miss is from two shifts in SiO₂ between forms of opposite charge, which it made about 2.5 times too large.", "known_error": "In our tests in r²SCAN, a cell about twice as large moved 35 shifts at 16 charged defects by a mean 0.02 eV (1.5% of their mean size) and at most 0.08, and 12 shifts at 6 neutral ones by a mean 0.04 eV (6%) and at most 0.15, at a deep defect in silicon. A cutoff of 600 eV with harder PAW files for the light elements moved 20 shifts by a mean 0.01 eV (0.7%). Like atoms' core levels in the perfect cells differ by up to 0.04 eV, and mostly by under 0.01, so a shift of under 0.1 eV means little. Searching 61 defects again, with three times the random moves, found a lower state at 7 of their 183 stable charges (4%).", "notes": ["In our tests on a few gas molecules, the frozen core of this PAW file for Al put two Al 2p shifts a mean 0.15 eV (12%) off all-electron ΔSCF's in PySCF."], "lines": [{"line": "C 1s", "atom": "C1", "which": "the defect's own C", "neighbours_in_r²SCAN": "1 C at 1.25 Å and 3 Al at 1.96 to 2.11 Å", "against": "the line of C_Al(+1) in the same crystal", "note": "With the hole in the reference the lowest empty level lies only 0.16 eV in r²SCAN and 0.14 eV in PBEsol above the highest filled one, at this k-point. So some charge may have fallen towards that hole, or another final state may lie close by, and this shift is less sure.", "shift_eV": {"r²SCAN": -10.97, "HSE06": -11.21, "PBEsol": -10.26}, "agreement_between_methods": "The three methods agree on the sign. They span 0.95 eV, or 9% of their mean size.", "parts_in_r²SCAN_eV": {"initial_state": -10.66, "screening": -0.31}, "alignment_and_images_included_in_r²SCAN_eV": -1.32, "reference_sites_in_r²SCAN": [{"neighbours": "3 O at 1.30 Å", "Bader_charge_e": 2.31}]}, {"line": "C 1s", "atom": "C2", "which": "the defect's own C", "neighbours_in_r²SCAN": "1 C at 1.25 Å and 1 Al at 2.06 Å", "against": "the line of C_Al(+1) in the same crystal", "note": "With the hole in the reference the lowest empty level lies only 0.16 eV in r²SCAN and 0.14 eV in PBEsol above the highest filled one, at this k-point. So some charge may have fallen towards that hole, or another final state may lie close by, and this shift is less sure.", "shift_eV": {"r²SCAN": -9.47, "HSE06": -9.54, "PBEsol": -8.88}, "agreement_between_methods": "The three methods agree on the sign. They span 0.66 eV, or 7% of their mean size.", "parts_in_r²SCAN_eV": {"initial_state": -9.18, "screening": -0.29}, "alignment_and_images_included_in_r²SCAN_eV": -1.32, "reference_sites_in_r²SCAN": [{"neighbours": "3 O at 1.30 Å", "Bader_charge_e": 2.31}]}, {"line": "Al 2p", "atom": "Al5", "which": "the Al whose bonds the defect changes most, or one of several such, which is on or near a site of its own, 2.1 Å from the nearest part of the defect", "neighbours_in_r²SCAN": "6 O at 1.83 to 2.29 Å and 1 C at 2.06 Å", "Bader_charge_in_r²SCAN_e": 2.5, "against": "the line of Al in the perfect crystal", "shift_eV": {"r²SCAN": -0.92, "HSE06": -0.86, "PBEsol": -0.96}, "agreement_between_methods": "The three methods agree on the sign. They span 0.10 eV, or 11% of their mean size.", "parts_in_r²SCAN_eV": {"initial_state": -0.76, "screening": -0.16}, "alignment_and_images_included_in_r²SCAN_eV": -0.98, "reference_sites_in_r²SCAN": [{"neighbours": "6 O at 1.86 to 1.97 Å", "Bader_charge_e": 2.51}]}], "structure_in_r²SCAN": {"shape": "One C lies on a 4-fold site of O, with 1 C at 1.25 Å and 3 Al at 1.96 to 2.11 Å. One C lies between the sites, with 1 C at 1.25 Å, 3 Al at 2.06 to 2.38 Å and 4 O at 2.32 to 2.34 Å. A 6-fold site of Al is empty, 1.77 Å from the C and 1.60 Å from the C. Those two atoms are 1.25 Å apart.", "largest_force_eV_per_Å": 0.01, "triplet_above_the_closed_shell_at_this_structure_and_k_point_eV": 4.16, "nearest_and_most_shifted_atoms": {"columns": "atom, x, y and z (Å from the defect's middle), Bader charge (e), and initial-state shift (eV; Al 2p, C 1s and O 1s) from its own site in the perfect crystal, or for one of the defect's own atoms from its reference", "rows": ["C1 -0.400 0.772 -0.004 – -10.66", "C2 0.052 -0.120 0.745 – -9.18", "Al3 0.392 1.999 -1.315 +2.49 -1.53", "Al4 -2.138 0.689 0.981 +2.48 -1.07", "Al5 0.313 -0.605 2.728 +2.50 -0.76", "O6 2.218 -0.762 0.156 -1.61 -2.33", "O7 -0.733 -2.218 0.143 -1.61 -2.41", "Al8 0.365 2.141 1.412 +2.49 -0.87", "O9 1.112 -1.982 -2.196 -1.64 -2.23", "O10 -1.204 -0.651 -2.221 -1.64 -2.29", "O11 1.150 0.710 -2.247 -1.64 -2.33", "O12 1.390 0.867 2.366 -1.67 -1.15", "O13 -1.516 -0.615 2.391 -1.66 -1.20", "Al14 0.355 -0.642 -3.204 +2.51 -1.74", "Al15 2.574 -1.924 -1.217 +2.51 -1.36", "O16 -0.374 3.395 0.119 -1.67 -1.02", "Al17 -1.893 -1.934 -1.229 +2.51 -1.40"]}, "references": {"C_Al(+1)": "One C lies 0.86 Å from a 6-fold site of Al, with 3 O at 1.30 Å."}, "primitive_cell_Å": ["-4.7596 0.0000 0.0000", "2.3798 -4.1219 0.0000", "-2.3798 1.3740 4.3321"], "supercell_matrix": [[-2, -3, -1], [0, 2, -1], [3, 0, -1]], "nearest_image_Å": 12.7}, "run_times": ["r²SCAN relaxation in VASP, with core levels and a triplet's single point, 2 runs (190 atoms): 694 to 781 s each on 16 vCPUs (AMD EPYC).", "r²SCAN relaxation of the perfect cell in VASP, with core levels and Bader charges (190 atoms): 284 s on 16 vCPUs (AMD EPYC).", "r²SCAN single point in VASP, and its Bader charges in critic2, 3 runs (190 atoms): 223 to 226 s each on 16 vCPUs (AMD EPYC).", "r²SCAN single points without a core hole and with each, in VASP, from a semilocal warm-up, 4 runs (190 atoms): 305 to 711 s each on 16 vCPUs (AMD EPYC).", "HSE06 single point without a core hole, in VASP, from a semilocal warm-up, 3 runs (190 atoms): 979 to 1,161 s each on 16 vCPUs (AMD EPYC).", "HSE06 single point with a core hole, in VASP, from a semilocal warm-up, 6 runs (190 atoms): 979 to 1,532 s each on 16 vCPUs (AMD EPYC, Intel Xeon).", "PBEsol single points without a core hole and with each, in VASP, from a semilocal warm-up, 4 runs (190 atoms): 150 to 366 s each on 16 vCPUs (AMD EPYC).", "PBEsol single point without a core hole, in VASP, from a semilocal warm-up (190 atoms): 63 s on 16 vCPUs (Intel Xeon)."]}